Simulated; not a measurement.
{"formula": "K4TlI5", "space_group": "I4/mmm", "property": "orbital make-up of the electronic states", "method": {"name": "r²SCAN+rVV10, with Löwdin's projections of the states", "program": "our DFT code", "known_error": "In our tests on 61 crystals, our DFT code and VASP agreed within 0.05 eV on a centre and 1 point on a share nine times in ten, but another choice of orbitals often changes a share by 10 to 60% of itself, and typically moves a centre by 0.1 eV, or by 0.3 for an early metal's d and 0.7 for a metal's p."}, "notes": ["Our DFT code projects the states on free atoms' orbitals, made orthogonal by Löwdin's method, and our own script averages over energy, so counts and shares are approximate.", "A shell's centre is the mean energy of the middle 80% of its filled states, over all its element's atoms, and its marks are the means around their 10% and 90% points. Its count includes its share of the bonds, so a formally empty shell has one too.", "Energies are from the valence-band top, and states are counted down to −17 eV. A shell may have gaps between its marks, so its centre is a mean and needn't be a level. Weight in a distant band can pull a mark far out, and the centre too.", "The shares of the highest filled and the lowest empty state are means over any states that are degenerate with them. Those within 0.3 eV can differ, since a flatter band nearby can outweigh that state.", "The rest of the states lies in shells that aren't named, such as most elements' outer s, or in no orbital, as between the atoms. Most metals' empty p shells aren't projected on, so their neighbours' counts and shares take in part of that weight.", "These states are calculated without spin–orbit coupling, which would split I 5p and Tl 6p.", "The remaining notes are on the crystal's structure and ground state.", "Without spin–orbit coupling, the gap in r²SCAN+rVV10 of a halide of Tl or Pb is typically about 10% too narrow.", "With spin–orbit coupling a gap in r²SCAN+rVV10 is usually too narrow, so it needn't be nearer the real one than the gap without."], "structure": {"cell": {"a": 4.944, "c": 35.001}, "sites": [["K", "4e", 0, 0, 0.2001], ["K", "4e", 0, 0, 0.4005], ["Tl", "2a", 0, 0, 0], ["I", "2b", 0, 0, 0.5], ["I", "4e", 0, 0, 0.1], ["I", "4e", 0, 0, 0.3002]], "relaxed_in": "r²SCAN+rVV10", "starting_structure": "a calculated one from the Alexandria database"}, "values": {"filled_shells": {"K 3p": {"electrons_per_atom": 6.0, "centre_eV": -13.12, "lower_mark_eV": -13.2, "upper_mark_eV": -13.1}, "Tl 6s": {"electrons_per_atom": 2.0, "centre_eV": -4.02, "lower_mark_eV": -4.9, "upper_mark_eV": -0.5}, "Tl 6p": {"electrons_per_atom": 1.0, "centre_eV": null, "lower_mark_eV": null, "upper_mark_eV": -1.2}, "I 5p": {"electrons_per_atom": 5.6, "centre_eV": -1.46, "lower_mark_eV": -2.1, "upper_mark_eV": -1.0}}, "shares_within_0.3_eV_of_the_valence_band_top_percent": {"I 5p": 69, "Tl 6s": 27, "Tl 6p": 3, "the rest": 1}, "shares_within_0.3_eV_of_the_conduction_band_bottom_percent": {"Tl 6p": 82, "I 5p": 4, "the rest": 14}, "shares_of_the_highest_filled_state_percent": {"I 5p": 69, "Tl 6s": 29, "the rest": 1}, "shares_of_the_lowest_empty_state_percent": {"Tl 6p": 84, "I 5p": 2, "the rest": 15}}, "ground_state": {"method": "r²SCAN+rVV10", "program": "our DFT code", "energy_above_hull_meV_per_atom": 4, "magnetic_order": "none"}, "notes_on_the_results": {"notes": ["Part of Tl 6p lies far down, among the s bands, which pull its lower mark down to −11.7 eV, and can pull its centre too, which comes out at −3.14 eV, so neither is given as a value.", "The highest energy at which K 3p holds most of the states is −13.08 eV, and the next band begins 1.20 eV above that."]}, "run_times": {"this_property": ["Our DFT code, r²SCAN+rVV10 single point with density of states (10 atoms, 5×5×5 k-mesh, 12×12×12 k-mesh for the density of states): 50 s on 16 vCPUs (Intel Xeon)."]}}